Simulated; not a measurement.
{"material": "amorphous Ge₀.₇Si₀.₃O₂ on Ge₇Sn", "family": "amorphous insulators on silicon, germanium and other cubic channels", "design": {"channel": "Ge7Sn", "host": "Ge", "guest": "Si", "share": 0.3, "nitrogen": 0}, "what": "one periodic stack of amorphous Ge₀.₇Si₀.₃O₂ and Ge₇Sn(001), with two interfaces", "formula": "Sn12Ge111O116Si15", "method": "A stack is periodic, with two abrupt interfaces on Ge₇Sn(001), and has no native oxide, interlayer, hydrogen or fixed charge. The insulator has just enough extra anions to take the electrons of the faces' cut bonds. The channel is an unstrained, ordered cell of eight atoms, and not a random alloy. The insulator was melted and quenched between the faces by the learned potential PET-MAD, with every mass set to 25 u, under restraints that keep the channel whole, its back bonds free of anions, the anions apart and the film unpolarised. Then r²SCAN relaxed it for up to about eight steps at one k-point, with the channel's inner planes held, and lined up the two sides by the potentials at their atoms. The insulator's edges are medians over 6 cells of the glass alone, which PET-MAD quenched and r²SCAN relaxed. They are from PBE0 with 1/ε∞ of exact exchange, in one snapshot of PET-MAD's zero-point and 300 K vibrations. The channel's edges are HSE06's at r²SCAN's lattice, with the valence edge raised as spin–orbit coupling raises r²SCAN's. The code is our DFT code, but for the channel's lattice and spin–orbit shift and the glass's ε∞, which are VASP's.", "check_against_measurements": {"summary": "This method failed its check, against internal photoemission from one group on 12 channels and photoemission from seven groups on silicon. Between channels, a change in the insulator's conduction edge over the channel's valence edge was 0.68 eV off (root mean square), where 0.5 was allowed and predicting no change gives 0.70. A change of insulator was 0.69 eV off for electrons, against 0.64, and 0.87 for holes, against 0.92. Without silica, both were about twice as far off as predicting no change. Against internal photoemission, the conduction edges of insulators other than silica lay 0.5 eV too low on silicon, on average, and 0.5 eV too high on germanium. Barriers for holes were 0.7 eV too high on average, and Al₂O₃'s and HfO₂'s on silicon 0.9 to 2.3 eV too high. Nine of the alloy channels weren't compared, SiGe among them. The channel's gap, which the barrier for electrons subtracts, is unchecked, as are the density, the permittivity and the bonds.", "properties": {}}, "caveats": ["The potential feels no long-range field, and it sets where the ions near the interface end up, and so the interface's dipole. Melting eight pairs again in r²SCAN moved their mean barriers by up to 0.7 eV, and the standard errors leave that out.", "A stack has a gap if r²SCAN gives it over 0.3 eV at its one k-point. The others are averaged in, and the mean is unsound if they are the majority.", "By our own rule, a cell is partly crystallised if its cations' strongest Bragg peak is over half a perfect crystal's. Glassy ones have 0.15 to 0.4 of it, and some lie between.", "The hybrid's gaps of these glasses can miss those of real films by about 2 eV either way. Silica's is 9.9 eV against a measured 8.9 (Afanas'ev and Stesmans, 2000)."], "caution": "Some of these results are doubtful; see the notes after them.", "this_stack": {"electron_barrier_ev": 2.426, "hole_barrier_ev": 5.0, "r2scan_gap_at_one_k_point_ev": 0.789}, "mean_of_all_stacks": {"electron_barrier_ev": 2.435, "hole_barrier_ev": 4.993, "percent_with_a_gap": 50.0}, "partly_crystallised": false, "strongest_bragg_peak_of_the_cations": 0.172, "mean_atom_of_the_channel_faces": {"bonds_to_insulator_anions": 2.125, "bonds_to_insulator_cations": 0.062, "bonds_along_the_face": 0.0, "share_with_under_four_bonds": 0.0}, "largest_force_left_ev_angstrom": 0.089, "quench_ps": 14.1, "structure_from_learned_potential": {"lattice_angstrom": [[11.592, 0.0, 0.0], [0.0, 11.592, 0.0], [0.0, 0.0, 35.366]], "sites_fractional": [["Ge", 0.9825, 0.9597, 0.4126], ["Ge", 0.2856, 0.2442, 0.4071], ["Ge", 0.0084, 0.4501, 0.4226], ["Ge", 0.2942, 0.8085, 0.4177], ["Ge", 0.4936, 0.0247, 0.4539], ["Ge", 0.6989, 0.2031, 0.4148], ["Ge", 0.4793, 0.46, 0.4163], ["Ge", 0.7404, 0.7812, 0.4065], ["Ge", 0.1333, 0.3574, 0.3717], ["Sn", 0.4164, 0.088, 0.3688], ["Ge", 0.1318, 0.8706, 0.3708], ["Sn", 0.3797, 0.6306, 0.377], ["Ge", 0.6234, 0.3663, 0.3728], ["Sn", 0.8708, 0.1182, 0.3729], ["Ge", 0.5967, 0.9008, 0.366], ["Sn", 0.8769, 0.6104, 0.3791], ["Ge", 0.0018, 0.2503, 0.3294], ["Ge", 0.2459, 0.9956, 0.3283], ["Ge", 0.0028, 0.7429, 0.3311], ["Ge", 0.2462, 0.4994, 0.3316], ["Ge", 0.5058, 0.2528, 0.3276], ["Ge", 0.7454, 0.9949, 0.3268], ["Ge", 0.5015, 0.7507, 0.328], ["Ge", 0.748, 0.4942, 0.3312], ["Ge", 0.125, 0.125, 0.2882], ["Ge", 0.375, 0.375, 0.2882], ["Ge", 0.125, 0.625, 0.2882], ["Ge", 0.375, 0.875, 0.2882], ["Ge", 0.625, 0.125, 0.2882], ["Ge", 0.875, 0.375, 0.2882], ["Ge", 0.625, 0.625, 0.2882], ["Ge", 0.875, 0.875, 0.2882], ["Ge", 0.0041, 0.9959, 0.2485], ["Ge", 0.2459, 0.2541, 0.2485], ["Ge", 0.0041, 0.4959, 0.2485], ["Ge", 0.2459, 0.7541, 0.2485], ["Ge", 0.5041, 0.9959, 0.2485], ["Ge", 0.7459, 0.2541, 0.2485], ["Ge", 0.5041, 0.4959, 0.2485], ["Ge", 0.7459, 0.7541, 0.2485], ["Ge", 0.125, 0.375, 0.2062], ["Sn", 0.375, 0.125, 0.2062], ["Ge", 0.125, 0.875, 0.2062], ["Sn", 0.375, 0.625, 0.2062], ["Ge", 0.625, 0.375, 0.2062], ["Sn", 0.875, 0.125, 0.2062], ["Ge", 0.625, 0.875, 0.2062], ["Sn", 0.875, 0.625, 0.2062], ["Ge", 0.0041, 0.2541, 0.1639], ["Ge", 0.2459, 0.9959, 0.1639], ["Ge", 0.0041, 0.7541, 0.1639], ["Ge", 0.2459, 0.4959, 0.1639], ["Ge", 0.5041, 0.2541, 0.1639], ["Ge", 0.7459, 0.9959, 0.1639], ["Ge", 0.5041, 0.7541, 0.1639], ["Ge", 0.7459, 0.4959, 0.1639], ["Ge", 0.125, 0.125, 0.1243], ["Ge", 0.375, 0.375, 0.1243], ["Ge", 0.125, 0.625, 0.1243], ["Ge", 0.375, 0.875, 0.1243], ["Ge", 0.625, 0.125, 0.1243], ["Ge", 0.875, 0.375, 0.1243], ["Ge", 0.625, 0.625, 0.1243], ["Ge", 0.875, 0.875, 0.1243], ["Ge", 0.0031, 0.0013, 0.08], ["Ge", 0.2453, 0.2481, 0.0843], ["Ge", 0.9896, 0.5082, 0.086], ["Ge", 0.2441, 0.7609, 0.0858], ["Ge", 0.5006, 0.006, 0.0838], ["Ge", 0.7489, 0.2503, 0.0814], ["Ge", 0.508, 0.4956, 0.0885], ["Ge", 0.7463, 0.7563, 0.0846], ["Ge", 0.1203, 0.385, 0.051], ["Sn", 0.3763, 0.1333, 0.0367], ["Ge", 0.1357, 0.8783, 0.0393], ["Sn", 0.3946, 0.6412, 0.0501], ["Ge", 0.6172, 0.3819, 0.0445], ["Sn", 0.8946, 0.1469, 0.032], ["Ge", 0.6371, 0.8926, 0.0459], ["Sn", 0.871, 0.637, 0.0377], ["Ge", 0.0028, 0.3321, 0.9939], ["Ge", 0.2905, 0.9664, 0.994], ["Ge", 0.0487, 0.7237, 0.0004], ["Ge", 0.2476, 0.5122, 0.0181], ["Ge", 0.4495, 0.3239, 0.0033], ["Ge", 0.7644, 0.9912, 0.9985], ["Ge", 0.5108, 0.7764, 0.0067], ["Ge", 0.7478, 0.4826, 0.0002], ["O", 0.5982, 0.8743, 0.6803], ["O", 0.1148, 0.6501, 0.519], ["O", 0.9677, 0.7238, 0.4627], ["O", 0.4046, 0.1138, 0.6462], ["Ge", 0.3327, 0.3576, 0.8659], ["Ge", 0.983, 0.9788, 0.789], ["O", 0.8333, 0.6648, 0.943], ["O", 0.189, 0.1998, 0.7709], ["Ge", 0.7145, 0.1541, 0.8754], ["O", 0.3731, 0.3551, 0.4266], ["O", 0.9274, 0.5125, 0.5482], ["O", 0.9261, 0.8683, 0.8948], ["O", 0.0927, 0.9715, 0.7537], ["O", 0.6726, 0.0286, 0.9604], ["O", 0.867, 0.1302, 0.5931], ["O", 0.7135, 0.3097, 0.5869], ["O", 0.488, 0.0398, 0.8126], ["O", 0.7352, 0.2778, 0.7135], ["O", 0.3491, 0.9876, 0.873], ["O", 0.198, 0.0673, 0.5108], ["O", 0.7137, 0.8296, 0.9263], ["O", 0.3013, 0.266, 0.518], ["Si", 0.8699, 0.9996, 0.6102], ["Ge", 0.6808, 0.6549, 0.9378], ["Ge", 0.8291, 0.6431, 0.7231], ["O", 0.7899, 0.6632, 0.7709], ["Si", 0.0641, 0.8734, 0.5792], ["O", 0.5555, 0.1272, 0.4208], ["Ge", 0.7458, 0.904, 0.6874], ["O", 0.7403, 0.554, 0.5921], ["O", 0.8087, 0.7696, 0.6966], ["Ge", 0.7846, 0.2071, 0.5598], ["O", 0.8563, 0.3734, 0.9958], ["O", 0.5007, 0.9281, 0.9251], ["O", 0.1284, 0.5915, 0.9997], ["O", 0.2258, 0.5857, 0.9338], ["Si", 0.2622, 0.5071, 0.7877], ["O", 0.9123, 0.4369, 0.7696], ["O", 0.4594, 0.2601, 0.7804], ["O", 0.6142, 0.6315, 0.8941], ["O", 0.671, 0.5253, 0.5143], ["O", 0.2267, 0.1882, 0.4499], ["O", 0.3719, 0.4824, 0.6515], ["Ge", 0.6523, 0.6394, 0.847], ["O", 0.3832, 0.8461, 0.9911], ["Ge", 0.9883, 0.6508, 0.5448], ["O", 0.7169, 0.732, 0.455], ["O", 0.3561, 0.2652, 0.7074], ["O", 0.3997, 0.9223, 0.4323], ["O", 0.4461, 0.1488, 0.9151], ["O", 0.1928, 0.8553, 0.5946], ["O", 0.239, 0.3507, 0.9043], ["O", 0.0488, 0.3864, 0.9493], ["Ge", 0.751, 0.4223, 0.6189], ["O", 0.6091, 0.785, 0.6118], ["O", 0.7146, 0.7741, 0.8351], ["Ge", 0.8856, 0.8074, 0.9386], ["O", 0.2799, 0.5786, 0.5814], ["O", 0.3128, 0.0323, 0.719], ["O", 0.8531, 0.8782, 0.426], ["O", 0.041, 0.9218, 0.5362], ["Ge", 0.3991, 0.2981, 0.5539], ["O", 0.7494, 0.5182, 0.7114], ["O", 0.9771, 0.6163, 0.7215], ["O", 0.5304, 0.4829, 0.4624], ["O", 0.3779, 0.9954, 0.5835], ["O", 0.5232, 0.627, 0.8213], ["O", 0.6821, 0.1405, 0.7767], ["Si", 0.3794, 0.972, 0.8291], ["Ge", 0.1083, 0.6703, 0.47], ["O", 0.4024, 0.8281, 0.6417], ["O", 0.3446, 0.4579, 0.755], ["Ge", 0.9348, 0.2024, 0.8319], ["O", 0.7954, 0.9152, 0.5828], ["O", 0.032, 0.7652, 0.9533], ["O", 0.7664, 0.2238, 0.4597], ["O", 0.5467, 0.1104, 0.7116], ["Ge", 0.1459, 0.4592, 0.9203], ["Ge", 0.4089, 0.1308, 0.6945], ["O", 0.6231, 0.9773, 0.4723], ["O", 0.8418, 0.6947, 0.5252], ["O", 0.3981, 0.7632, 0.564], ["Si", 0.6931, 0.9783, 0.5121], ["O", 0.0528, 0.3855, 0.704], ["Si", 0.3971, 0.0184, 0.9152], ["Ge", 0.0261, 0.3478, 0.653], ["Ge", 0.8333, 0.7632, 0.8049], ["O", 0.3242, 0.2182, 0.8456], ["O", 0.6659, 0.015, 0.8847], ["O", 0.8692, 0.8876, 0.7789], ["O", 0.0021, 0.9568, 0.6095], ["O", 0.6227, 0.4312, 0.6459], ["O", 0.5734, 0.7007, 0.9701], ["O", 0.3366, 0.6634, 0.8723], ["O", 0.3281, 0.4111, 0.9894], ["Ge", 0.5583, 0.169, 0.8021], ["O", 0.1309, 0.4973, 0.7745], ["O", 0.5894, 0.0265, 0.6105], ["O", 0.4417, 0.5861, 0.5225], ["Ge", 0.5316, 0.2739, 0.9161], ["Ge", 0.2654, 0.466, 0.6154], ["O", 0.8552, 0.3279, 0.8339], ["O", 0.8176, 0.9185, 0.5018], ["O", 0.5291, 0.3208, 0.9622], ["Ge", 0.3402, 0.8571, 0.5969], ["Si", 0.4621, 0.085, 0.6051], ["O", 0.1143, 0.5401, 0.4456], ["O", 0.0821, 0.2134, 0.8457], ["O", 0.3922, 0.8405, 0.8172], ["Ge", 0.2046, 0.1793, 0.8201], ["O", 0.6858, 0.4029, 0.7754], ["O", 0.2253, 0.7597, 0.4601], ["Si", 0.887, 0.2529, 0.4824], ["O", 0.0382, 0.9455, 0.8341], ["Ge", 0.1947, 0.654, 0.8895], ["O", 0.9546, 0.7347, 0.8331], ["Ge", 0.4315, 0.3481, 0.7406], ["Si", 0.6398, 0.9477, 0.9237], ["Si", 0.2851, 0.1569, 0.4903], ["O", 0.8158, 0.9813, 0.6517], ["O", 0.9647, 0.1381, 0.491], ["O", 0.8783, 0.4189, 0.6435], ["O", 0.1268, 0.4617, 0.6319], ["O", 0.4719, 0.3737, 0.8836], ["Si", 0.4032, 0.6238, 0.5651], ["O", 0.85, 0.2943, 0.525], ["Si", 0.0121, 0.8318, 0.8609], ["Ge", 0.511, 0.5306, 0.6402], ["O", 0.509, 0.3738, 0.5309], ["Ge", 0.0595, 0.0234, 0.4996], ["O", 0.3097, 0.3438, 0.5901], ["O", 0.5372, 0.6554, 0.6674], ["O", 0.9574, 0.3525, 0.4593], ["Ge", 0.8053, 0.4368, 0.8035], ["O", 0.0965, 0.5375, 0.8795], ["O", 0.2928, 0.6425, 0.7938], ["O", 0.0036, 0.7452, 0.5818], ["Ge", 0.8378, 0.7849, 0.4793], ["O", 0.7098, 0.1027, 0.5326], ["O", 0.6107, 0.8984, 0.539], ["O", 0.4784, 0.1913, 0.5766], ["O", 0.8697, 0.8941, 0.9805], ["O", 0.1349, 0.7859, 0.8769], ["Ge", 0.0243, 0.4814, 0.7396], ["O", 0.8606, 0.1273, 0.8672], ["O", 0.6836, 0.5091, 0.9568], ["O", 0.5496, 0.4099, 0.7187], ["Ge", 0.7793, 0.5568, 0.5452], ["Ge", 0.6869, 0.14, 0.7275], ["O", 0.7609, 0.5373, 0.8374], ["O", 0.0587, 0.9526, 0.4561], ["Si", 0.5349, 0.7855, 0.651], ["O", 0.2869, 0.4433, 0.8284], ["O", 0.9398, 0.1235, 0.7897], ["O", 0.2612, 0.0294, 0.8065], ["O", 0.2903, 0.0053, 0.945], ["Ge", 0.6463, 0.9064, 0.5865], ["O", 0.6803, 0.247, 0.9127], ["Si", 0.5347, 0.4912, 0.5077], ["O", 0.6173, 0.2201, 0.8438], ["O", 0.5029, 0.5708, 0.5922], ["Ge", 0.2158, 0.057, 0.7549], ["Ge", 0.3893, 0.6936, 0.8273], ["O", 0.4137, 0.1002, 0.4868], ["Si", 0.6864, 0.4044, 0.729], ["O", 0.764, 0.0125, 0.7213]]}, "structure_after_r2scan": {"lattice_angstrom": [[11.592, 0.0, 0.0], [0.0, 11.592, 0.0], [0.0, 0.0, 35.366]], "sites_fractional": [["Ge", 0.9828, 0.9626, 0.4098], ["Ge", 0.2805, 0.2519, 0.4061], ["Ge", 0.0076, 0.4571, 0.4201], ["Ge", 0.2898, 0.8111, 0.4155], ["Ge", 0.4905, 0.0294, 0.4488], ["Ge", 0.698, 0.2117, 0.4128], ["Ge", 0.4786, 0.4622, 0.4139], ["Ge", 0.7396, 0.7854, 0.4051], ["Ge", 0.13, 0.3627, 0.3694], ["Sn", 0.4036, 0.0983, 0.3673], ["Ge", 0.1309, 0.8722, 0.3695], ["Sn", 0.3801, 0.6341, 0.3772], ["Ge", 0.6198, 0.3682, 0.3713], ["Sn", 0.8683, 0.1216, 0.3729], ["Ge", 0.5982, 0.9005, 0.3654], ["Sn", 0.8728, 0.6121, 0.3765], ["Ge", 0.0002, 0.2505, 0.3285], ["Ge", 0.2445, 0.9955, 0.3269], ["Ge", 0.0033, 0.7435, 0.3302], ["Ge", 0.2476, 0.5023, 0.3308], ["Ge", 0.5048, 0.2534, 0.3264], ["Ge", 0.7462, 0.9954, 0.3266], ["Ge", 0.5023, 0.7512, 0.3276], ["Ge", 0.7449, 0.4927, 0.3296], ["Ge", 0.125, 0.125, 0.2882], ["Ge", 0.375, 0.375, 0.2882], ["Ge", 0.125, 0.625, 0.2882], ["Ge", 0.375, 0.875, 0.2882], ["Ge", 0.625, 0.125, 0.2882], ["Ge", 0.875, 0.375, 0.2882], ["Ge", 0.625, 0.625, 0.2882], ["Ge", 0.875, 0.875, 0.2882], ["Ge", 0.0041, 0.9959, 0.2485], ["Ge", 0.2459, 0.2541, 0.2485], ["Ge", 0.0041, 0.4959, 0.2485], ["Ge", 0.2459, 0.7541, 0.2485], ["Ge", 0.5041, 0.9959, 0.2485], ["Ge", 0.7459, 0.2541, 0.2485], ["Ge", 0.5041, 0.4959, 0.2485], ["Ge", 0.7459, 0.7541, 0.2485], ["Ge", 0.125, 0.375, 0.2062], ["Sn", 0.375, 0.125, 0.2062], ["Ge", 0.125, 0.875, 0.2062], ["Sn", 0.375, 0.625, 0.2062], ["Ge", 0.625, 0.375, 0.2062], ["Sn", 0.875, 0.125, 0.2062], ["Ge", 0.625, 0.875, 0.2062], ["Sn", 0.875, 0.625, 0.2062], ["Ge", 0.0041, 0.2541, 0.1639], ["Ge", 0.2459, 0.9959, 0.1639], ["Ge", 0.0041, 0.7541, 0.1639], ["Ge", 0.2459, 0.4959, 0.1639], ["Ge", 0.5041, 0.2541, 0.1639], ["Ge", 0.7459, 0.9959, 0.1639], ["Ge", 0.5041, 0.7541, 0.1639], ["Ge", 0.7459, 0.4959, 0.1639], ["Ge", 0.125, 0.125, 0.1243], ["Ge", 0.375, 0.375, 0.1243], ["Ge", 0.125, 0.625, 0.1243], ["Ge", 0.375, 0.875, 0.1243], ["Ge", 0.625, 0.125, 0.1243], ["Ge", 0.875, 0.375, 0.1243], ["Ge", 0.625, 0.625, 0.1243], ["Ge", 0.875, 0.875, 0.1243], ["Ge", 0.0033, 0.0008, 0.0796], ["Ge", 0.2434, 0.2479, 0.0845], ["Ge", 0.9895, 0.5078, 0.0862], ["Ge", 0.2451, 0.7605, 0.0851], ["Ge", 0.5006, 0.0058, 0.0832], ["Ge", 0.7475, 0.2505, 0.0814], ["Ge", 0.5066, 0.4966, 0.0883], ["Ge", 0.7454, 0.7572, 0.0843], ["Ge", 0.1176, 0.3831, 0.0511], ["Sn", 0.373, 0.1331, 0.0362], ["Ge", 0.1322, 0.875, 0.038], ["Sn", 0.3902, 0.6362, 0.0482], ["Ge", 0.6164, 0.3813, 0.0447], ["Sn", 0.8882, 0.142, 0.0315], ["Ge", 0.6328, 0.8889, 0.0442], ["Sn", 0.8695, 0.6349, 0.0379], ["Ge", 0.993, 0.3284, 0.9958], ["Ge", 0.2853, 0.9676, 0.994], ["Ge", 0.0451, 0.7182, 0.9995], ["Ge", 0.243, 0.5073, 0.0171], ["Ge", 0.4495, 0.3222, 0.0033], ["Ge", 0.76, 0.9879, 0.9969], ["Ge", 0.5037, 0.7729, 0.0053], ["Ge", 0.7444, 0.4844, 0.0006], ["O", 0.595, 0.8751, 0.6758], ["O", 0.1121, 0.6536, 0.5168], ["O", 0.9653, 0.727, 0.4605], ["O", 0.3985, 0.108, 0.6432], ["Ge", 0.3279, 0.355, 0.8641], ["Ge", 0.9785, 0.973, 0.7873], ["O", 0.8237, 0.6633, 0.9425], ["O", 0.1846, 0.1953, 0.7688], ["Ge", 0.706, 0.1533, 0.8732], ["O", 0.3647, 0.3659, 0.4244], ["O", 0.9236, 0.517, 0.5463], ["O", 0.922, 0.8595, 0.8927], ["O", 0.0887, 0.9668, 0.752], ["O", 0.671, 0.0283, 0.9582], ["O", 0.8584, 0.1336, 0.5912], ["O", 0.7126, 0.3193, 0.5813], ["O", 0.4818, 0.0334, 0.8104], ["O", 0.7294, 0.2745, 0.7104], ["O", 0.3432, 0.9885, 0.8722], ["O", 0.1914, 0.0761, 0.5091], ["O", 0.7098, 0.8296, 0.9231], ["O", 0.3043, 0.2692, 0.5153], ["Si", 0.8671, 0.0017, 0.6068], ["Ge", 0.6712, 0.6581, 0.9372], ["Ge", 0.8228, 0.6405, 0.7201], ["O", 0.7804, 0.6627, 0.7673], ["Si", 0.0621, 0.879, 0.5753], ["O", 0.5565, 0.137, 0.4185], ["Ge", 0.7424, 0.9018, 0.684], ["O", 0.7386, 0.5615, 0.5907], ["O", 0.8015, 0.7658, 0.6929], ["Ge", 0.7827, 0.211, 0.5564], ["O", 0.8522, 0.3808, 0.9888], ["O", 0.4952, 0.9307, 0.9239], ["O", 0.1257, 0.5871, 0.9971], ["O", 0.2231, 0.5752, 0.9325], ["Si", 0.257, 0.5036, 0.7856], ["O", 0.9045, 0.439, 0.7656], ["O", 0.4529, 0.2504, 0.776], ["O", 0.6142, 0.624, 0.8925], ["O", 0.6708, 0.5278, 0.5122], ["O", 0.2187, 0.1977, 0.4486], ["O", 0.3668, 0.4886, 0.6477], ["Ge", 0.6467, 0.6358, 0.8453], ["O", 0.3762, 0.8472, 0.992], ["Ge", 0.9866, 0.654, 0.5431], ["O", 0.7166, 0.7353, 0.4532], ["O", 0.3526, 0.2644, 0.7034], ["O", 0.3996, 0.9221, 0.4274], ["O", 0.4386, 0.1509, 0.9133], ["O", 0.1918, 0.8638, 0.5897], ["O", 0.2333, 0.3432, 0.9018], ["O", 0.0579, 0.3658, 0.9514], ["Ge", 0.7482, 0.4261, 0.6158], ["O", 0.6068, 0.7883, 0.607], ["O", 0.7064, 0.7702, 0.8319], ["Ge", 0.8817, 0.8033, 0.9373], ["O", 0.2763, 0.5803, 0.577], ["O", 0.3084, 0.0311, 0.7169], ["O", 0.8534, 0.8813, 0.4232], ["O", 0.0363, 0.9243, 0.5321], ["Ge", 0.3987, 0.3016, 0.552], ["O", 0.7431, 0.5154, 0.7081], ["O", 0.9712, 0.6171, 0.7191], ["O", 0.5359, 0.4784, 0.4597], ["O", 0.3826, 0.9959, 0.5788], ["O", 0.5161, 0.6231, 0.8205], ["O", 0.6736, 0.1325, 0.7733], ["Si", 0.3731, 0.9683, 0.8285], ["Ge", 0.1063, 0.6761, 0.468], ["O", 0.4, 0.827, 0.6366], ["O", 0.3402, 0.4538, 0.7531], ["Ge", 0.9301, 0.198, 0.8298], ["O", 0.794, 0.9188, 0.5786], ["O", 0.027, 0.7587, 0.952], ["O", 0.7624, 0.2372, 0.4579], ["O", 0.5427, 0.1067, 0.7069], ["Ge", 0.1411, 0.448, 0.921], ["Ge", 0.4033, 0.1282, 0.6916], ["O", 0.6192, 0.9824, 0.4685], ["O", 0.8407, 0.7003, 0.5232], ["O", 0.3932, 0.7646, 0.5586], ["Si", 0.689, 0.9843, 0.5082], ["O", 0.0477, 0.3877, 0.7008], ["Si", 0.3909, 0.0197, 0.9145], ["Ge", 0.0251, 0.3477, 0.6497], ["Ge", 0.8253, 0.7599, 0.8019], ["O", 0.3222, 0.217, 0.8424], ["O", 0.6572, 0.0151, 0.8826], ["O", 0.8635, 0.8841, 0.776], ["O", 0.0009, 0.9647, 0.6051], ["O", 0.6164, 0.4312, 0.6413], ["O", 0.5567, 0.7208, 0.963], ["O", 0.3271, 0.6515, 0.8707], ["O", 0.3271, 0.4067, 0.9889], ["Ge", 0.5513, 0.1624, 0.7995], ["O", 0.126, 0.4951, 0.7718], ["O", 0.5899, 0.0307, 0.6076], ["O", 0.4395, 0.5862, 0.5183], ["Ge", 0.5249, 0.2749, 0.9155], ["Ge", 0.2597, 0.4705, 0.6119], ["O", 0.856, 0.3268, 0.8303], ["O", 0.814, 0.9248, 0.4983], ["O", 0.5292, 0.3191, 0.9617], ["Ge", 0.3392, 0.859, 0.592], ["Si", 0.461, 0.0861, 0.6025], ["O", 0.1138, 0.5479, 0.4422], ["O", 0.0776, 0.2074, 0.8435], ["O", 0.3839, 0.8358, 0.8174], ["Ge", 0.2012, 0.176, 0.8182], ["O", 0.6814, 0.3975, 0.7724], ["O", 0.2247, 0.7635, 0.4588], ["Si", 0.8867, 0.2582, 0.479], ["O", 0.0325, 0.9377, 0.8323], ["Ge", 0.1859, 0.6427, 0.8888], ["O", 0.9465, 0.7285, 0.8298], ["Ge", 0.4264, 0.3444, 0.7378], ["Si", 0.6346, 0.9469, 0.9221], ["Si", 0.2813, 0.1614, 0.4879], ["O", 0.8153, 0.9753, 0.6481], ["O", 0.9606, 0.1388, 0.4835], ["O", 0.8737, 0.4167, 0.6404], ["O", 0.1214, 0.4665, 0.6281], ["O", 0.4665, 0.3733, 0.8821], ["Si", 0.3994, 0.6251, 0.5606], ["O", 0.8585, 0.2931, 0.5228], ["Si", 0.0056, 0.8227, 0.8585], ["Ge", 0.5065, 0.5326, 0.636], ["O", 0.5095, 0.3759, 0.5291], ["Ge", 0.0563, 0.0276, 0.4958], ["O", 0.3072, 0.3477, 0.5873], ["O", 0.5364, 0.6567, 0.6627], ["O", 0.9565, 0.3595, 0.4563], ["Ge", 0.8003, 0.4333, 0.8005], ["O", 0.0858, 0.5266, 0.8808], ["O", 0.2889, 0.6384, 0.7918], ["O", 0.0029, 0.7507, 0.5794], ["Ge", 0.8367, 0.7892, 0.4776], ["O", 0.7065, 0.1089, 0.5286], ["O", 0.6078, 0.9044, 0.5354], ["O", 0.4768, 0.1957, 0.5754], ["O", 0.8666, 0.8941, 0.9779], ["O", 0.1281, 0.773, 0.8735], ["Ge", 0.0198, 0.4818, 0.7367], ["O", 0.8523, 0.1267, 0.8649], ["O", 0.664, 0.5193, 0.9606], ["O", 0.5443, 0.4067, 0.7159], ["Ge", 0.776, 0.5631, 0.5437], ["Ge", 0.6807, 0.1369, 0.7243], ["O", 0.7541, 0.5344, 0.8336], ["O", 0.0611, 0.9532, 0.4531], ["Si", 0.5327, 0.7866, 0.6464], ["O", 0.2793, 0.4383, 0.8261], ["O", 0.9348, 0.1177, 0.7878], ["O", 0.2564, 0.0257, 0.805], ["O", 0.2855, 0.0074, 0.9447], ["Ge", 0.6449, 0.9112, 0.5828], ["O", 0.6731, 0.2493, 0.9095], ["Si", 0.535, 0.4914, 0.5049], ["O", 0.6131, 0.2183, 0.8399], ["O", 0.4992, 0.5742, 0.5881], ["Ge", 0.2114, 0.0526, 0.7532], ["Ge", 0.3816, 0.6884, 0.8266], ["O", 0.4058, 0.0991, 0.482], ["Si", 0.6814, 0.4012, 0.726], ["O", 0.7606, 0.0119, 0.7171]]}, "definitions": "The barrier for holes is the channel's valence edge less the insulator's, and that for electrons is the insulator's conduction edge less the channel's. By our own rule, the glass's valence edge passes over one filled level for every 20 anions, which in oxides usually puts it 0.2 to 0.7 eV under the highest, and with nitrogen can put it further. Its conduction edge passes over up to as many empty levels that are spread over fewer than ten atoms.", "notes_on_the_results": {"caveats": ["The channel has next to no gap in this calculation, and any that the real one has would lower the barrier for electrons."]}, "run_times": ["r²SCAN and HSE06 on the channel's crystal in our DFT code (8 atoms): 55 s on 16 vCPUs (Intel Xeon).", "melt, quench and vibrations of the glass with PET-MAD, 6 runs (111 atoms): 1,515 to 1,641 s each on 4 vCPUs (AMD EPYC).", "r²SCAN relaxation of the glass in our DFT code, 6 runs (111 atoms): 100 to 684 s each on 16 vCPUs (AMD EPYC).", "levels of the glass in our DFT code, once with HSE06 and twice with dielectric-dependent PBE0, 6 runs (111 atoms): 326 to 715 s each on 16 vCPUs (AMD EPYC, Intel Xeon).", "melt and quench of the insulator on the channel with PET-MAD, 10 runs (254 atoms): 689 to 1,844 s each on 16 vCPUs (AMD EPYC, Intel Xeon).", "r²SCAN relaxation of the stack in our DFT code, 10 runs (254 atoms): 304 to 1,324 s each on 16 vCPUs (AMD EPYC, Intel Xeon)."]}